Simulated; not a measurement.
{"formula": "Fe5Si2B", "space_group": "I4/mcm", "property": "altermagnetism and spin splitting", "method": {"name": "r²SCAN", "program": "dft", "known_error": "Its classing of a given order agreed with a second analysis for all 137 antiferromagnets in our tests, so it is as sure as the calculated order and structure."}, "notes": ["The remaining notes are on the crystal's structure and ground state.", "r²SCAN puts the magnetic metals Cr, Fe and Co too low in energy beside many of their compounds, so one that has been made can seem unstable, most of all where that element is among its competing phases.", "r²SCAN can give a metal moments that are too large, or that the real one lacks, and can choose the wrong order."], "structure": {"cell": {"a": 8.72, "c": 4.414}, "sites": [["Fe", "4b", 0, 0.5, 0.25], ["Fe", "16k", 0.0692, 0.2092, 0], ["Si", "8h", 0.1692, 0.6692, 0], ["B", "4a", 0, 0, 0.25]], "relaxed_in": "r²SCAN", "starting_structure": "a calculated one from the Materials Project"}, "values": {"is_altermagnet": false, "largest_spin_moment_within_a_sphere_μB": 2.34, "best_other_order_less_best_altermagnet_meV_per_magnetic_atom": -213}, "ground_state": {"method": "r²SCAN", "program": "dft", "energy_above_hull_meV_per_atom": 46, "magnetic_order": "antiferromagnetic"}, "notes_on_the_results": {"notes": ["In the calculated order, spins are parallel out to 2.52 Å, and opposed in half of the Fe2–Fe2 pairs at 2.72 Å and in none at 2.73 Å. An element's sites are numbered as they come in the structure. The real crystal's pattern can be another.", "It isn't an altermagnet, since a translation takes one spin's atoms to the other's, which makes the two spins' bands the same at every k-point. Of the orders that were searched, the best altermagnet lies 213 meV per Fe higher. That compares the best order of each sort on the structure and k-points of the search's rougher runs, and so leaves out what each gains by relaxing."]}}